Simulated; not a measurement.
{"formula": "ZnV2O4", "space_group": "I4_1/a", "property": "thermal expansion", "method": {"name": "the quasi-harmonic approximation to first order (Grüneisen's relation), by finite displacements in r²SCAN+U", "program": "The DFT code for the forces and stresses, with our own scripts for the phonons and their sums", "known_error": "In our test of r²SCAN on 31 insulators without moments, mostly simple and all bonded in three dimensions, the mean coefficient near 300 K was typically 9% from the measured one, and nine in ten were within 20%, while the seven whose axes were compared, all uniaxial, were typically 1 × 10⁻⁶/K off along an axis and 4 at worst, which a crystal that expands more may exceed."}, "notes": ["The phonons are frozen waves at 2 special wavevectors, in supercells of up to 56 atoms, with the crystal pulled and pushed by up to 0.8%.", "The modes and the stiffness are kept as at 0 K, so above 300 K a real crystal's coefficient usually rises further than these do.", "The full quasi-harmonic approximation, which lets the crystal soften as it swells and here, as a simplification, takes each frequency as a straight line in the strain, tends to overshoot in insulators.", "The listed modes are at the volume of 0 K, and their Grüneisen parameters are for pressure from all sides. A single mode's is less sure than a group's, above all at a low frequency.", "Left out are defects, melting and other changes of phase, and any anharmonicity beyond the modes' shift with strain.", "The spins are held in their order of 0 K at every temperature, so the change of volume as that order is lost, as in Invar, is left out too, as is their heat capacity.", "Heat's excitation of an ion's low-lying d or f levels isn't calculated, so where such levels are unequally filled the axes can be far off.", "A mean coefficient is over the directions, and at one temperature unless a range is named. The bulk moduli are Reuss's bound. Those at 0 and 300 K are the static lattice's at those temperatures' volumes, so they have only the softening that comes from swelling. The modes are grouped by frequency, and their Grüneisen parameters are weighted by heat capacity. Those, the thermal pressures and any compliances are at the volume of 0 K with zero-point motion, and the mean coefficient is the thermal pressure over three times the modulus there.", "Wavevectors q are in the reciprocal axes of the conventional cell.", "The remaining notes are on the crystal's structure and ground state.", "In our tests on oxides, the gap in r²SCAN with a U missed measured ones by 0.5 eV on average, and was about as often too wide as too narrow.", "r²SCAN+U can choose the wrong magnetic order, or give one to a crystal that really has none.", "With a U, an order of the d orbitals can distort a crystal far more than it really does."], "values": {"mean_linear_expansion_at_300_K_1e-6_per_K": 5.5, "expansion_by_axis_at_300_K_1e-6_per_K": {"a": 3.8, "b": 3.8, "c": 8.9}, "thermal_pressure_by_axis_at_300_K_MPa_per_K": {"a": 2.8, "b": 2.8, "c": 3.4}, "compliances_at_0_K_per_TPa": {"S11 + S12": 4.22, "S13": -2.37, "S33": 6.52}, "mean_linear_expansion_by_temperature_1e-6_per_K": {"100 K": 1.1, "200 K": 3.8, "300 K": 5.5, "400 K": 6.3, "500 K": 6.8, "700 K": 7.3, "1000 K": 7.5, "1300 K": 7.7}, "mean_linear_expansion_from_300_to_1000_K_1e-6_per_K": 7.0, "fully_quasi_harmonic_expansion_at_300_K_1e-6_per_K": 5.6, "mean_gruneisen_parameter_at_300_K": 1.03, "mean_frequency_by_third_of_the_modes_cm-1": {"lowest": 192, "middle": 378, "highest": 557}, "gruneisen_parameter_by_third_of_the_modes": {"lowest": 0.5, "middle": 1.4, "highest": 1.4}, "part_of_mean_expansion_by_third_of_the_modes_1e-6_per_K": {"lowest": 1.1, "middle": 2.4, "highest": 1.9}, "thermal_pressure_at_300_K_MPa_per_K": 3.0, "zero_point_swelling_percent_of_volume": 0.73, "volume_at_300_K_Å3_per_atom": 10.73, "density_at_300_K_g_per_cm3": 5.11, "static_bulk_modulus_GPa": 188, "bulk_modulus_at_0_K_GPa": 183, "bulk_modulus_at_300_K_GPa": 182, "heat_capacity_at_constant_pressure_at_300_K_J_per_K_mol_atoms": 18.9, "specific_heat_at_300_K_J_per_g_K": 0.572, "calculated_wavevectors": [{"at": "q = (1/2, 1/2, 0)", "percent_of_zone": 50.0, "modes_as_cm-1_and_gruneisen_parameter": [[114, -0.6], [115, -0.6], [147, -0.3], [148, -0.4], [164, 0.7], [166, 1.0], [170, 1.22], [171, 1.22], [226, 0.6], [231, 0.64], [248, 1.11], [250, 1.07], [259, 0.66], [261, 0.71], [277, 1.47], [278, 1.42], [326, 0.58], [328, 0.42], [359, 1.51], [361, 1.53], [378, 1.66], [389, 1.55], [420, 1.67], [421, 1.69], [430, 1.4], [433, 1.46], [434, 1.44], [438, 1.36], [443, 1.36], [446, 1.5], [526, 1.59], [529, 1.76], [536, 1.35], [542, 1.22], [549, 1.12], [550, 1.27], [576, 1.7], [577, 1.68], [609, 1.34], [618, 1.3], [645, 1.47], [649, 1.45]]}, {"at": "q = (0, 0, 1)", "percent_of_zone": 50.0, "modes_as_cm-1_and_gruneisen_parameter": [[115, -0.5], [118, -0.5], [147, -0.2], [148, -0.3], [164, 1.1], [164, 1.1], [171, 1.15], [174, 1.13], [243, 0.71], [243, 0.71], [253, 1.05], [253, 1.05], [253, 0.57], [264, 0.63], [278, 1.48], [278, 1.54], [330, 0.48], [330, 0.48], [372, 1.84], [374, 1.79], [400, 1.41], [400, 1.41], [414, 1.62], [420, 1.28], [420, 1.28], [421, 1.52], [440, 1.33], [440, 1.33], [453, 1.61], [457, 1.55], [529, 0.81], [535, 1.64], [540, 1.25], [540, 1.25], [545, 1.92], [552, 1.19], [574, 1.79], [581, 1.8], [609, 1.25], [609, 1.25], [639, 1.49], [639, 1.49]]}]}, "measured": ["Measured on ZnV2O4 (spinel, Fd-3m): density 5.17 g/cm³ (X-ray density).", "Measured on ZnV2O4 (Fd-3m): density 5100 kg/m³.", "Measured on V2ZnO4 (Fd-3m): volume 10.62 Å³/atom (diffraction)."], "structure": {"origin_choice": 2, "cell": {"a": 5.976, "c": 8.332}, "sites": [["Zn", "4a", 0, 0.25, 0.125], ["V", "8d", 0, 0, 0.5], ["O", "16f", 0.0077, 0.0194, 0.7397]], "relaxed_in": "r²SCAN+U (U = 1 eV on V)", "starting_structure": "a measured one from the Crystallography Open Database"}, "ground_state": {"method": "r²SCAN+U", "program": "dft", "energy_above_hull_meV_per_atom": 0, "magnetic_order": "antiferromagnetic"}, "notes_on_the_results": {"notes": ["As a check, a set that samples the zone more coarsely (one special wavevector, in a supercell of 28 atoms) gives a mean coefficient of 5.5 × 10⁻⁶/K and a mean Grüneisen parameter of 1.04. Along an axis the two sets' coefficients differ by up to 0.1 × 10⁻⁶/K. Both sets were chosen by the learned potential PET-OMat, which gives 8.4 × 10⁻⁶/K for the mean coefficient, on a structure that the potential relaxed and DFT didn't.", "In the coarser set of wavevectors, the Grüneisen parameters of the groups of modes differ by up to 0.02, and their mean frequencies by up to 1%.", "Modes with a negative Grüneisen parameter cancel 5% of what the rest adds to the mean coefficient. In the coarser set that share is 4%.", "In DFT the crystal has no imaginary mode at the wavevectors that were calculated for these numbers, near the volume that zero-point motion gives it. It is stable throughout the zone in the learned potential PET-OMat, on a structure that the potential relaxed and DFT didn't.", "A separate calculation of its harmonic spectrum, by frozen waves, found no imaginary mode at its own wavevectors.", "The remaining notes are on the crystal's structure and ground state.", "The crystal's relaxation began in space group Fd-3m with 14 atoms in the primitive cell, and didn't keep that symmetry."]}, "run_times": {"this_property": ["The learned potential PET-OMat, relaxation, and quasi-harmonic phonons in supercells (14-atom unit cell): 2.1 min on 4 vCPUs (Intel Xeon).", "r²SCAN+U single point, 156 runs (spin-polarised): from 15 s (28 atoms, 72 k-points) to 5.2 min (56 atoms, 36 k-points) on 16 vCPUs, summing to 5.4 h.", "Together these used 86 vCPU-hours."]}}